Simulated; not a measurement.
{"series": "The ions of Hf(vinyl)₄₋ₙClₙ, in the gas", "what_changes": "the number of vinyl ligands that Cl replaces, n", "about": "These values are gathered from the members' own records, and the series may have further members that aren't given here. A pair of members is compared in the methods that have both. The methods disagree on it if two put it in opposite orders, each by more than any stated margin, and it's otherwise too close to tell if one is within that margin. Signs are counted likewise. A percentage is null where the mean size is within the margin. Agreement between methods doesn't show that they're right.", "quantities": [{"quantity": "the vertical ionisation energy, in eV", "methods_and_checks": ["Single points in PySCF, in a triple-zeta basis with diffuse functions (quadruple zeta for CCSD(T)), on ωB97X-D3(BJ) structures, with a shared spin–orbit shift and, unless the value is vertical, zero-point energy. A member may never have been made. The check that follows covers only the members that are marked as within it. On 24 measured vertical ionisation energies of transition metals' compounds (d⁰ and d¹⁰ halides and oxides, metallocenes and two carbonyls), ωB97M-V is off by a mean of 0.22 eV (2.3%), which passes the limit of 5% that was set beforehand, as do its trends."], "members": [{"member": "Hf(vinyl)4", "ωB97M-V": 9.41, "PBE0-D3(BJ)": 8.93, "r²SCAN-D4": 8.65, "B2GP-PLYP-D3(BJ)": 9.26, "CCSD(T)": 9.32}, {"member": "Hf(vinyl)Cl3", "ωB97M-V": 10.5, "PBE0-D3(BJ)": 10.35, "r²SCAN-D4": 10.17, "B2GP-PLYP-D3(BJ)": 10.54, "CCSD(T)": 10.71}, {"member": "HfCl4", "ωB97M-V": 11.99, "PBE0-D3(BJ)": 11.47, "r²SCAN-D4": 11.15, "B2GP-PLYP-D3(BJ)": 11.83, "CCSD(T)": 12.06}], "agreement": {"margin": 0.05, "all methods": {"on_each_member's_sign": {"agree": 3, "disagree": 0}, "on_each_pair's_order": {"agree": 3, "disagree": 0}}, "PBE0-D3(BJ) against ωB97M-V": {"on_each_member's_sign": {"agree": 3, "disagree": 0}, "on_each_pair's_order": {"agree": 3, "disagree": 0}, "mean_difference": -0.383, "mean_absolute_difference_as_percent_of_the_mean_size": 3.6, "mean_absolute_difference_in_changes_between_members_as_percent_of_their_mean_size": 14.3}, "r²SCAN-D4 against ωB97M-V": {"on_each_member's_sign": {"agree": 3, "disagree": 0}, "on_each_pair's_order": {"agree": 3, "disagree": 0}, "mean_difference": -0.643, "mean_absolute_difference_as_percent_of_the_mean_size": 6.1, "mean_absolute_difference_in_changes_between_members_as_percent_of_their_mean_size": 19.8}, "B2GP-PLYP-D3(BJ) against ωB97M-V": {"on_each_member's_sign": {"agree": 3, "disagree": 0}, "on_each_pair's_order": {"agree": 3, "disagree": 0}, "mean_difference": -0.09, "mean_absolute_difference_as_percent_of_the_mean_size": 1.1, "mean_absolute_difference_in_changes_between_members_as_percent_of_their_mean_size": 7.8}, "CCSD(T) against ωB97M-V": {"on_each_member's_sign": {"agree": 3, "disagree": 0}, "on_each_pair's_order": {"agree": 3, "disagree": 0}, "mean_difference": 0.0633, "mean_absolute_difference_as_percent_of_the_mean_size": 1.2, "mean_absolute_difference_in_changes_between_members_as_percent_of_their_mean_size": 11.6}}}, {"quantity": "the adiabatic ionisation energy, in eV", "methods_and_checks": ["Single points in PySCF, in a triple-zeta basis with diffuse functions (quadruple zeta for CCSD(T)), on ωB97X-D3(BJ) structures, with a shared spin–orbit shift and, unless the value is vertical, zero-point energy. A member may never have been made. Each ion has the lowest form that any start reached. Other isomers weren't searched for, and may lie lower. The check that follows covers only the members that are marked as within it. On 23 measured adiabatic ionisation energies of transition metals' compounds (small oxides, carbonyls, Cp compounds and three monofluorides), ωB97M-V is off by a mean of 0.22 eV (2.9%), which passes the limit of 5% that was set beforehand, as do its trends."], "members": [{"member": "Hf(vinyl)4", "note": "Hf(vinyl)4⁺ has 1 new Hf–C contact at a bonding distance (2.36 Å), 2 new Hf–H contacts at a bonding distance (2.18, 2.19 Å) and 1 new C–C contact at a bonding distance (1.43 Å). So this value isn't comparable with an intact ion's.", "ωB97M-V": 5.6, "PBE0-D3(BJ)": 5.32, "r²SCAN-D4": 5.37, "B2GP-PLYP-D3(BJ)": 5.62, "CCSD(T)": 5.73}, {"member": "Hf(vinyl)Cl3", "ωB97M-V": 9.44, "PBE0-D3(BJ)": 9.33, "r²SCAN-D4": 9.24, "B2GP-PLYP-D3(BJ)": 9.44, "CCSD(T)": 9.54}, {"member": "HfCl4", "ωB97M-V": 11.42, "PBE0-D3(BJ)": 11.23, "r²SCAN-D4": 11.2, "B2GP-PLYP-D3(BJ)": 11.41, "CCSD(T)": 11.51}], "agreement": {"margin": 0.05, "all methods": {"on_each_member's_sign": {"agree": 3, "disagree": 0}, "on_each_pair's_order": {"agree": 3, "disagree": 0}}, "PBE0-D3(BJ) against ωB97M-V": {"on_each_member's_sign": {"agree": 3, "disagree": 0}, "on_each_pair's_order": {"agree": 3, "disagree": 0}, "mean_difference": -0.193, "mean_absolute_difference_as_percent_of_the_mean_size": 2.2, "mean_absolute_difference_in_changes_between_members_as_percent_of_their_mean_size": 2.9}, "r²SCAN-D4 against ωB97M-V": {"on_each_member's_sign": {"agree": 3, "disagree": 0}, "on_each_pair's_order": {"agree": 3, "disagree": 0}, "mean_difference": -0.217, "mean_absolute_difference_as_percent_of_the_mean_size": 2.5, "mean_absolute_difference_in_changes_between_members_as_percent_of_their_mean_size": 0.5}, "B2GP-PLYP-D3(BJ) against ωB97M-V": {"on_each_member's_sign": {"agree": 3, "disagree": 0}, "on_each_pair's_order": {"agree": 3, "disagree": 0}, "mean_difference": 0.00333, "mean_absolute_difference_as_percent_of_the_mean_size": 0.1, "mean_absolute_difference_in_changes_between_members_as_percent_of_their_mean_size": 0.5}, "CCSD(T) against ωB97M-V": {"on_each_member's_sign": {"agree": 3, "disagree": 0}, "on_each_pair's_order": {"agree": 3, "disagree": 0}, "mean_difference": 0.107, "mean_absolute_difference_as_percent_of_the_mean_size": 1.2, "mean_absolute_difference_in_changes_between_members_as_percent_of_their_mean_size": 0.7}}}, {"quantity": "the adiabatic electron affinity, in eV", "methods_and_checks": ["Single points in PySCF, in a triple-zeta basis with diffuse functions (quadruple zeta for CCSD(T)), on ωB97X-D3(BJ) structures, with a shared spin–orbit shift and, unless the value is vertical, zero-point energy. A member may never have been made. Each ion has the lowest form that any start reached. Other isomers weren't searched for, and may lie lower. The check that follows covers only the members that are marked as within it. On 36 measured adiabatic electron affinities of transition metals' compounds (mostly oxides and carbonyls, with only two halides), ωB97M-V is off by a mean of 0.20 eV (9.8%), which passes the limit of 12% that was set beforehand, as do its trends."], "members": [{"member": "Hf(vinyl)4", "ωB97M-V": 0.27, "PBE0-D3(BJ)": 0.55, "r²SCAN-D4": 0.59, "B2GP-PLYP-D3(BJ)": 0.32, "CCSD(T)": 0.36}, {"member": "Hf(vinyl)Cl3", "ωB97M-V": 0.93, "PBE0-D3(BJ)": 0.9, "r²SCAN-D4": 0.93, "B2GP-PLYP-D3(BJ)": 0.82, "CCSD(T)": 0.91}, {"member": "HfCl4", "ωB97M-V": 1.18, "PBE0-D3(BJ)": 1.12, "r²SCAN-D4": 1.12, "B2GP-PLYP-D3(BJ)": 1.07, "CCSD(T)": 1.14}], "agreement": {"margin": 0.05, "all methods": {"on_each_member's_sign": {"agree": 3, "disagree": 0}, "on_each_pair's_order": {"agree": 3, "disagree": 0}}, "PBE0-D3(BJ) against ωB97M-V": {"on_each_member's_sign": {"agree": 3, "disagree": 0}, "on_each_pair's_order": {"agree": 3, "disagree": 0}, "mean_difference": 0.0633, "mean_absolute_difference_as_percent_of_the_mean_size": 15.5, "mean_absolute_difference_in_changes_between_members_as_percent_of_their_mean_size": 37.4}, "r²SCAN-D4 against ωB97M-V": {"on_each_member's_sign": {"agree": 3, "disagree": 0}, "on_each_pair's_order": {"agree": 3, "disagree": 0}, "mean_difference": 0.0867, "mean_absolute_difference_as_percent_of_the_mean_size": 16.0, "mean_absolute_difference_in_changes_between_members_as_percent_of_their_mean_size": 41.8}, "B2GP-PLYP-D3(BJ) against ωB97M-V": {"on_each_member's_sign": {"agree": 3, "disagree": 0}, "on_each_pair's_order": {"agree": 3, "disagree": 0}, "mean_difference": -0.0567, "mean_absolute_difference_as_percent_of_the_mean_size": 11.3, "mean_absolute_difference_in_changes_between_members_as_percent_of_their_mean_size": 17.6}, "CCSD(T) against ωB97M-V": {"on_each_member's_sign": {"agree": 3, "disagree": 0}, "on_each_pair's_order": {"agree": 3, "disagree": 0}, "mean_difference": 0.01, "mean_absolute_difference_as_percent_of_the_mean_size": 6.3, "mean_absolute_difference_in_changes_between_members_as_percent_of_their_mean_size": 14.3}}}, {"quantity": "the peak of the total cross section for ionisation by electrons, in Å²", "methods_and_checks": ["The binary-encounter-Bethe (BEB) model, on PySCF's Hartree–Fock orbitals with its threshold moved to DFT's ionisation energy, or on G₀W₀'s levels from ωB97X-D3(BJ). Both have core potentials beyond Ne. On 1 measured peak cross section of a transition metal's compound, BEB on Hartree–Fock's levels is off by 0.30 Å² (2.0%), but that is too few to judge."], "members": [{"member": "Hf(vinyl)4", "BEB on Hartree–Fock's levels": 24.5, "BEB on G₀W₀'s levels": 26.9}, {"member": "Hf(vinyl)Cl3", "BEB on Hartree–Fock's levels": 17.0, "BEB on G₀W₀'s levels": 19.3}, {"member": "HfCl4", "BEB on Hartree–Fock's levels": 15.4, "BEB on G₀W₀'s levels": 17.0}], "agreement": {"BEB on G₀W₀'s levels against BEB on Hartree–Fock's levels": {"on_each_member's_sign": {"agree": 3, "disagree": 0}, "on_each_pair's_order": {"agree": 3, "disagree": 0}, "mean_difference": 2.1, "mean_absolute_difference_as_percent_of_the_mean_size": 11.1, "mean_absolute_difference_in_changes_between_members_as_percent_of_their_mean_size": 8.8}}}, {"quantity": "the mean static electronic polarisability, in Å³", "methods_and_checks": ["ωB97M-V without its VV10 term, in PySCF, with all electrons in x2c-TZVPPall and diffuse functions. The polarisability is the electronic part alone, from the dipole in small static fields. The check that follows covers only the members that are marked as within it. On 16 measured polarisabilities (of hydrides, halides, three metallocenes and OsO4), ωB97M-V is off by a mean of 0.31 Å³ (3.6%), which passes the limit of 6% that was set beforehand, as do its trends."], "members": [{"member": "Hf(vinyl)4", "ωB97M-V": 20.7}, {"member": "Hf(vinyl)Cl3", "ωB97M-V": 15.8}, {"member": "HfCl4", "ωB97M-V": 13.9}]}]}